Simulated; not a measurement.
{"formula": "Sn4Se3S", "space_group": "Pmn2_1", "property": "electric field gradients and quadrupole couplings", "method": {"name": "r²SCAN+rVV10", "program": "dft", "known_error": "In our tests on 74 crystals, 83 quadrupole couplings of various elements lay typically 10% from the measured ones, and within 25% four times in five, though small ones can be far off."}, "notes": ["The gradients are for atoms at rest. Vzz is the tensor's principal value of largest size. A coupling is the size of eQVzz/h, for the isotope's tabulated quadrupole moment Q (Stone, IAEA, INDC(NDS)-0833, 2021). A site's number counts its element's sites in the structure's order.", "Spin–orbit coupling is left out, which can move the gradients at and beside Sn. In our tests it moved some heavy elements' by next to nothing, and Bi's in Bi₂Se₃ by over half."], "caution": "Some of these results are doubtful; see the notes after them.", "values": {"sites": {"Sn1": {"Vzz_1e21_V_per_m2": -4.97, "asymmetry": 0.26}, "Sn2": {"Vzz_1e21_V_per_m2": -5.22, "asymmetry": 0.17}, "Sn3": {"Vzz_1e21_V_per_m2": 4.5, "asymmetry": 0.81}, "Se1": {"Vzz_1e21_V_per_m2": 1.67, "asymmetry": 0.55}, "Se2": {"Vzz_1e21_V_per_m2": 1.54, "asymmetry": 0.18}, "S": {"Vzz_1e21_V_per_m2": -1.31, "asymmetry": 0.89, "Vzz_axis": "at 39° to its shortest bond (to Sn)", "isotope": "33S", "quadrupole_coupling_size_MHz": 2.2, "highest_NQR_line_MHz": 1.24}}}, "structure": {"cell": {"a": 11.904, "b": 6.055, "c": 6.002}, "sites": [["Sn", "2a", 0, 0.2354, 0], ["Sn", "2a", 0, 0.7714, 0.4816], ["Sn", "4b", 0.2455, 0.7644, 0.0001], ["Se", "2a", 0, 0.2334, 0.5262], ["Se", "4b", 0.2495, 0.7683, 0.5235], ["S", "2a", 0, 0.7989, 0.0332]], "relaxed_in": "r²SCAN+rVV10", "starting_structure": "a calculated one from the Alexandria database"}, "ground_state": {"method": "r²SCAN+rVV10", "program": "dft", "energy_above_hull_meV_per_atom": 56, "magnetic_order": "none"}, "notes_on_the_results": {"notes": ["By Löwdin's projections, S's p orbital along the axis of Vzz holds 1.56 electrons, and the two across it 1.52 each on average. These counts move charge from anions to cations, so they compare only between sites with like neighbours, and to about 0.03 electron. In our tests an imbalance of under 0.2 electron followed the gradient poorly.", "Where the asymmetry is near 1, Vzz's sign and axis say little.", "The remaining notes are on the crystal's structure and ground state.", "Another structure of this formula, one from OQMD in space group Pm, lies 53 meV per atom below the crystal.", "In r²SCAN+rVV10, a gap as narrow as this crystal's is often half the real one, or less."]}, "run_times": {"this_property": ["r²SCAN+rVV10 single point with electric field gradients (16 atoms, 100 k-points): 17 s on 16 vCPUs (AMD EPYC).", "r²SCAN+rVV10 single point (16 atoms, 100 k-points): 28 s on 16 vCPUs (AMD EPYC).", "Together these used 12 vCPU-minutes."]}}